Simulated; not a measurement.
{"property": "adsorption energy", "adsorbate": "phenol", "adsorbate_name": "phenol", "adsorbate_formula": "C6H6O", "surface": "TiN(111), with a full layer of NH in the places of the next N", "series": ["Adsorption of water and the alcohols, ROH, on TiN(111), with a full layer of NH in the places of the next N, changing the group R", "Adsorption of substituted benzenes on TiN(111), with a full layer of NH in the places of the next N, changing the substituent"], "definition": "The energy of the slab with one adsorbate, less those of the relaxed clean slab and the free adsorbate, so that a negative one means binding. It has no zero-point, thermal or spin–orbit term.", "method": "Plane-wave PAW DFT, with a dipole correction and Gaussian smearing of 0.2 eV, extrapolated to none. r²SCAN+rVV10 relaxed the slabs at a cutoff of 570 eV with a shifted 2×2 mesh, and their energies are single points with a shifted 3×3 mesh. rev-vdW-DF2 and vdW-DF2 each relaxed the lowest structure and its references again, with no search of its own (so a looser form may be lower in it) and with the slab scaled to its own lattice, at 510 eV (570 for vdW-DF2). The free adsorbate is in a box, at Γ with 0.01 eV of smearing, relaxed from a conformer that the learned potential OrbMol chose. The DFT code's cutoffs are the middle of a smooth edge, and its single points have its search for lower electronic states. The slab's runs have no spin.", "slab": "The slab was cut from the bulk crystal, with 7 atomic layers, of which 4 are Ti. The lowest 3 are held at the bulk's places. A held layer of O covers its back. Its cell has 48 Ti, 48 N, 12 H and 12 O, and one adsorbate on one side, which is 1.08 per nm².", "search": "The learned potential PET-MAD with D3 and another learned potential proposed poses from 240 starts and 64 further moves. DFT took a few steps in 10 trials, and went on to relax 4. The search was for the whole molecule, and didn't look for its reactions, whose products may lie much lower. Starts were put in contact, so a barrier may lie between the gas and a structure here.", "known_errors": "This sort of face wasn't checked against measurements. On others r²SCAN+rVV10 mostly bound small adsorbates too strongly, with mean errors of 23% for atoms, radicals and CO on bare metals, 31% for other molecules there and 41% on bare conducting compounds. Against the RPA on its own structures, on Cu, Ru, Mo and TiN, r²SCAN+rVV10 bound molecules more strongly by 0.42 eV on average (44%, in 38 cases), and atoms and radicals by 0.45 eV (12%, in 17). rev-vdW-DF2 did so by 21% and 13%. In 70 random cases, two searches that were at least as thorough as this one differed by over 0.05 eV in five (by up to 1.2 eV, or about 50%), and in a sixth only one of them found a minimum with the molecule whole. So a lower structure is missed in a few per cent or more. In 25 cases, 1.3 to 2 times the area moved the energy by 0.02 eV on average (1%), and 0.19 at most. On ten metallic faces two more held layers moved CO's and O's energies by 0.06 eV on average (2%), and by 0.13 at most.", "notes": ["The full, ordered layer is an idealised ending."], "adsorption_energy_eV": {"r²SCAN+rVV10": -0.6, "rev-vdW-DF2": -0.48, "vdW-DF2": -0.49}, "agreement": "The 3 functionals agree on the sign. They span 0.12 eV, or 20% of r²SCAN+rVV10's value.", "log10_of_the_desorption_rate_per_s": {"about": "Only an estimate, which takes the binding energy for the barrier. Its prefactor of 1e16 per second is assumed, and could be off by two or three powers of ten. Each 0.1 eV of error in the energy is about another, and r²SCAN+rVV10 mostly binds too strongly, so the true rate is probably higher, and may lie outside the range. A reaction may come first.", "150 °C": {"r²SCAN+rVV10": 9, "range_over_the_functionals": [9, 10]}, "300 °C": {"r²SCAN+rVV10": 11, "range_over_the_functionals": [11, 12]}}, "in_r²SCAN+rVV10": {"geometry": {"about": "A bond here is a distance within 0.4 Å of the sum of two covalent radii, or 0.3 Å with H.", "binding": "No atom of it is within bonding distance of the surface. It donates 1 hydrogen bond and accepts 1 hydrogen bond.", "hydrogen_bonds_ang": [{"adsorbate O–H···N": 2.11}, {"surface N–H···O": 2.22}], "height_of_its_lowest_O_over_the_outermost_N_ang": 2.56, "its_most_changed_bonds_free_and_adsorbed_ang": {"O–H": [[0.962, 0.98]]}, "largest_move_in_the_slab_but_for_H_ang": {"Ti": 0.04}, "shortest_distance_to_its_periodic_images_ang": 5.46}, "parts_of_the_energy_eV": {"straining_the_slab": 0.11, "straining_the_adsorbate": 0.15, "between_its_periodic_images_without_the_slab": -0.01, "joining_the_two_in_those_shapes": -0.85}, "rVV10's_term_within_the_whole_eV": -0.4, "bader_charges_e": {"net_on_the_adsorbate's_atoms": -0.02, "at_its_closest_bonds_before_and_after": {"adsorbate H (which had bonds to 1 O)": [0.58, 0.61], "surface N (which had bonds to 1 H and 3 Ti)": [-1.45, -1.48], "surface H (which had bonds to 1 N)": [0.35, 0.39], "adsorbate O (which had bonds to 1 C and 1 H)": [-1.15, -1.2]}}, "dipole_of_the_free_adsorbate_debye": 1.26, "work_function_clean_and_covered_eV": [2.49, 2.93], "d_band_centre_of_the_clean_site_from_the_fermi_level_eV": {"Ti": 1.08}, "other_relaxed_structures": [{"binding": "No atom of it is within bonding distance of the surface. It donates 1 hydrogen bond.", "energy_from_the_same_zero_eV": -0.58}], "structure": {"about": "In Å, from the slab's nearest atom, with z along the outward normal.", "cell_ang": [[10.347, 0.0, 0.0], [-5.174, 8.961, 0.0], [0.0, 0.0, 31.0]], "adsorbate": ["O -0.90 1.83 1.63", "C 0.40 1.69 2.03", "C 0.99 0.43 2.17", "C 2.33 0.34 2.54", "C 3.07 1.48 2.80", "C 2.46 2.73 2.71", "C 1.13 2.84 2.33", "H -1.03 1.34 0.79", "H 0.40 -0.46 1.99", "H 2.79 -0.64 2.63", "H 4.11 1.41 3.09", "H 3.03 3.63 2.93", "H 0.64 3.80 2.23"], "nearest_atoms_of_the_slab": ["H 0.00 0.00 0.00", "N -0.30 0.32 -0.92", "H -3.00 1.88 0.08", "H -0.35 3.31 0.06", "N -2.89 1.81 -0.93", "H 2.30 -1.17 0.07", "N -0.29 3.31 -0.95", "H 2.31 1.80 0.08", "H 2.29 4.74 0.08", "H -0.28 -2.71 0.08", "Ti -2.02 0.32 -1.97", "H -2.90 -1.21 0.09", "Ti 0.57 1.81 -2.00", "H 4.83 0.32 0.08", "H 4.83 3.27 0.08", "H -0.31 6.28 0.08", "N 2.29 1.80 -0.94", "N 2.28 -1.18 -0.94", "Ti -2.02 3.30 -2.01", "N -2.88 -1.19 -0.92", "N 2.29 4.79 -0.94", "N -0.29 -2.67 -0.94", "H -2.88 4.76 0.08"]}}, "as_the_other_functionals_relaxed_it": {"rev-vdW-DF2": {"lattice_longer_by_percent": 0.1, "distance_from_its_H_to_H_ang": 1.82}, "vdW-DF2": {"lattice_longer_by_percent": 2.5, "binding": "No atom of it is within bonding distance of the surface, and it has no ordinary hydrogen bond.", "distance_from_its_C_to_H_ang": 2.45}}, "orbital_levels_from_the_vacuum_eV": {"about": "An empty level within 1.2 eV of the vacuum is left out.", "r²SCAN+rVV10": {"free_adsorbate": {"highest_filled": -5.7}}}, "runs_below": "They are those on the slab with its adsorbate, and any that ran out of memory. The references' had like inputs, and are left out with their warnings. The first steps were stopped after six on purpose, which the DFT code can call a failure.", "run_times": ["relaxations with a learned potential, and not DFT (133 atoms): 29 s on one shared H100.", "search for poses with the learned potential PET-MAD-S 1.6.0 and D3 (133 atoms): 1,622 s on 16 vCPUs (AMD EPYC).", "r²SCAN+rVV10 first steps from several poses in the DFT code, 3 runs (133 atoms): 880 to 1,259 s each on 8 vCPUs (AMD EPYC, Intel Xeon).", "r²SCAN+rVV10 relaxation, 4 runs (133 atoms): 207 to 2,128 s each on 8 vCPUs (AMD EPYC, Intel Xeon).", "run in the DFT code that needed more memory, 2 runs: 398 to 1,836 s each on 8 vCPUs (AMD EPYC, Intel Xeon).", "r²SCAN+rVV10 single point (133 atoms): 443 s on 16 vCPUs (AMD EPYC).", "r²SCAN+rVV10 single point (133 atoms): 424 s on 8 vCPUs (AMD EPYC).", "rev-vdW-DF2 relaxation (133 atoms): 1,299 s on 8 vCPUs (AMD EPYC).", "rev-vdW-DF2 single point (133 atoms): 142 s on 8 vCPUs (Intel Xeon).", "vdW-DF2 relaxation (133 atoms): 813 s on 8 vCPUs (AMD EPYC).", "vdW-DF2 single point (133 atoms): 107 s on 16 vCPUs (AMD EPYC)."]}